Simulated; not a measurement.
{"formula": "ZnBeTe2", "space_group": "Pmn2_1", "property": "phonon spectrum", "method": {"name": "harmonic phonons by finite displacements in r²SCAN+rVV10", "program": "The DFT code for the forces and phonopy 4.13 for the interpolation, with our own scripts for the force constants and sums", "known_error": "In our tests of r²SCAN on insulators without moments, the highest optical frequency at Γ, without any longitudinal shift, was typically 1.3% from the measured one (91 crystals) and the entropy at 298 K 1.2% (62), with nine in ten within about 6 and 4%, but one soft polar mode was 30% too low."}, "notes": ["The force constants are from frozen waves at 8 distinct wavevectors, on a superlattice that is at least 8 Å across.", "The LO–TO splitting is from Born charges and ε∞ found by perturbation theory with r²SCAN.", "The optical frequencies at Γ are without the shift of the longitudinal modes.", "On a superlattice under 10 Å across the displacements may be off by 5% or more, since it has few of the long waves on which they rest.", "The sums over the modes are given whether or not the crystal survives to each temperature, and leave out anharmonicity and thermal expansion.", "An instability between the calculated wavevectors could be missed, as could a weak one to a uniform strain.", "The Debye temperature is that of a Debye spectrum with the same mean frequency, and can lie far from the usual one, which rests on the sound waves.", "The dispersion's lines are in the reciprocal axes of the conventional cell, and run from Γ up to the wave that doubles the primitive cell. A point with * is interpolated, which is least sure for the lowest branches, and can make a real mode imaginary. At ζ = 0 the longitudinal modes have their shift for that direction. On a superlattice under 10 Å across, a low mode with * can be off by half or more, as one was in our test of HfVGe.", "Wavevectors q are in the reciprocal axes of the conventional cell.", "The values leave out spin–orbit coupling.", "The remaining notes are on the crystal's structure and ground state.", "The gap in r²SCAN+rVV10 is typically 20 to 30% too narrow, by our tests.", "With spin–orbit coupling a gap in r²SCAN+rVV10 is usually too narrow, so it needn't be nearer the real one than the gap without."], "structure": {"cell": {"a": 4.121, "b": 7.19, "c": 6.796}, "sites": [["Zn", "2a", 0, 0.0901, 0], ["Be", "2a", 0, 0.4222, 0.4972], ["Te", "2a", 0, 0.1013, 0.3837], ["Te", "2a", 0, 0.4316, 0.8623]], "relaxed_in": "r²SCAN+rVV10", "starting_structure": "a calculated one from the Alexandria database"}, "values": {"has_imaginary_modes": false, "highest_frequency_cm-1": 473, "optical_frequencies_at_gamma_cm-1": [46, 53, 54, 82, 83, 95, 134, 142, 152, 186, 188, 189, 191, 193, 194, 374, 412, 424, 438, 456, 456], "highest_longitudinal_frequency_at_gamma_cm-1": 465, "frequencies_at_zone_boundary_cm-1": {"q = (0, 1/2, 0)": [39, 46, 49, 52, 54, 85, 88, 93, 99, 100, 132, 144, 187, 188, 189, 190, 199, 204, 371, 409, 423, 427, 463, 465], "q = (0, 0, 1/2)": [40, 40, 43, 43, 70, 70, 72, 72, 108, 108, 151, 151, 187, 187, 189, 189, 200, 200, 392, 392, 436, 436, 471, 471], "q = (0, 1/2, 1/2)": [51, 51, 67, 67, 72, 72, 85, 85, 116, 116, 123, 123, 187, 187, 188, 188, 204, 204, 388, 388, 424, 424, 470, 470], "q = (1/2, 1/2, 0)": [52, 52, 68, 68, 75, 75, 111, 111, 129, 129, 144, 144, 184, 184, 192, 192, 199, 199, 384, 384, 440, 440, 444, 444], "q = (1/2, 0, 1/2)": [56, 56, 79, 79, 90, 90, 99, 99, 136, 136, 137, 137, 187, 187, 188, 188, 199, 199, 381, 381, 422, 422, 461, 461], "q = (1/2, 1/2, 1/2)": [57, 57, 62, 62, 74, 74, 89, 89, 143, 143, 150, 150, 188, 188, 191, 191, 195, 195, 382, 382, 431, 431, 473, 473], "q = (1/2, 0, 0)": [68, 68, 79, 79, 93, 93, 110, 110, 121, 121, 134, 134, 182, 182, 190, 190, 202, 202, 383, 383, 429, 429, 437, 437]}, "dispersion_cm-1": {"(ζ, 0, 0)": {"ζ = 0": [0, 0, 0, 46, 53, 55, 82, 83, 95, 134, 142, 152, 186, 188, 189, 193, 194, 201, 374, 424, 435, 438, 456, 456], "ζ = 1/8*": [21, 21, 37, 57, 58, 67, 84, 91, 94, 133, 140, 150, 185, 186, 191, 192, 195, 202, 378, 417, 437, 437, 449, 454], "ζ = 1/4*": [40, 42, 64, 73, 74, 87, 93, 93, 109, 131, 133, 145, 183, 183, 190, 191, 198, 204, 386, 402, 430, 437, 438, 448], "ζ = 3/8*": [56, 63, 77, 79, 87, 95, 98, 110, 120, 125, 131, 138, 181, 182, 189, 191, 201, 203, 387, 388, 423, 434, 435, 442], "ζ = 1/2": [68, 68, 79, 79, 93, 93, 110, 110, 121, 121, 134, 134, 182, 182, 190, 190, 202, 202, 383, 383, 429, 429, 437, 437]}, "(0, ζ, 0)": {"ζ = 0": [0, 0, 0, 46, 53, 54, 82, 83, 95, 134, 142, 153, 186, 188, 191, 193, 194, 200, 374, 412, 424, 449, 456, 465], "ζ = 1/8*": [12, 13, 26, 47, 54, 58, 80, 83, 97, 130, 143, 150, 187, 188, 191, 192, 195, 201, 374, 412, 424, 446, 458, 465], "ζ = 1/4*": [24, 25, 50, 50, 53, 67, 76, 84, 100, 121, 142, 146, 187, 188, 190, 191, 196, 202, 373, 410, 423, 438, 461, 465], "ζ = 3/8*": [35, 37, 50, 53, 60, 73, 85, 86, 101, 109, 135, 144, 187, 187, 190, 190, 198, 204, 372, 409, 422, 431, 462, 465], "ζ = 1/2": [39, 46, 49, 52, 54, 85, 88, 93, 99, 100, 132, 144, 187, 188, 189, 190, 199, 204, 371, 409, 423, 427, 463, 465]}, "(0, 0, ζ)": {"ζ = 0": [0, 0, 0, 46, 53, 54, 83, 83, 95, 134, 142, 152, 187, 188, 189, 191, 194, 203, 374, 412, 438, 442, 456, 462], "ζ = 1/8*": [13, 13, 29, 45, 52, 56, 81, 82, 92, 137, 142, 151, 187, 188, 189, 191, 195, 203, 375, 410, 437, 442, 459, 463], "ζ = 1/4*": [24, 25, 45, 51, 54, 60, 78, 80, 84, 137, 142, 150, 187, 188, 189, 190, 197, 202, 379, 406, 435, 440, 464, 466], "ζ = 3/8*": [33, 35, 43, 48, 66, 67, 76, 77, 88, 125, 148, 151, 186, 188, 188, 190, 199, 201, 385, 399, 435, 438, 469, 470], "ζ = 1/2": [40, 40, 43, 43, 70, 70, 72, 72, 108, 108, 151, 151, 187, 187, 189, 189, 200, 200, 392, 392, 436, 436, 471, 471]}}, "density_of_states": {"bin_width_cm-1": 25, "percent_of_modes": [0, 4, 15, 13, 6, 12, 0, 22, 3, 0, 0, 0, 0, 0, 0, 7, 2, 9, 7]}, "mean_frequency_cm-1": 200, "mean_frequency_by_element_cm-1": {"Zn": 149, "Be": 414, "Te": 118}, "debye_temperature_of_the_mean_frequency_K": 383, "widest_gap_cm-1": 167, "branch_groups": [{"branches": 12, "range_cm-1": [0, 153], "kinetic_energy_percent": {"Te": 80, "Zn": 18}}, {"branches": 6, "range_cm-1": [181, 204], "kinetic_energy_percent": {"Zn": 63, "Te": 37}}, {"branches": 6, "range_cm-1": [371, 473], "kinetic_energy_percent": {"Be": 96}}], "zero_point_energy_meV_per_atom": 37.1, "vibrational_free_energy_meV_per_atom": {"50 K": 36, "100 K": 32, "200 K": 12, "298 K": -18, "600 K": -152, "1000 K": -387}, "vibrational_entropy_J_per_K_mol_atoms": {"50 K": 4.8, "100 K": 12.7, "200 K": 25.0, "298 K": 33.6, "600 K": 50.0, "1000 K": 62.5}, "isochoric_heat_capacity_J_per_K_mol_atoms": {"50 K": 8.2, "100 K": 14.7, "200 K": 20.3, "298 K": 22.5, "600 K": 24.3, "1000 K": 24.7}, "isochoric_specific_heat_at_298_K_J_per_g_K": 0.273, "mean_on_site_force_constant_N_per_m": {"Zn": 99, "Be": 93, "Te": 134}, "rms_displacement_along_one_axis_at_298_K_Å": {"Zn": 0.114, "Be": 0.109, "Te": 0.095}, "rms_displacement_along_one_axis_at_0_K_Å": {"Zn": 0.048, "Be": 0.072, "Te": 0.038}, "rms_displacement_by_axis_at_298_K_Å": {"Zn": {"a": 0.118, "b": 0.111, "c": 0.114}, "Be": {"a": 0.111, "b": 0.111, "c": 0.105}, "Te": {"a": 0.098, "b": 0.096, "c": 0.092}}}, "ground_state": {"method": "r²SCAN+rVV10", "program": "dft", "energy_above_hull_meV_per_atom": 24, "magnetic_order": "none"}, "notes_on_the_results": {"notes": ["The zone's boundary is listed only where a wave doubles the cell. The softest mode there has 64% of its kinetic energy on Te and 36% on Zn, and moves the atoms mostly along a."]}, "run_times": {"this_property": ["r²SCAN+rVV10 single point, 17 runs (8 atoms, 128 k-points): 19 to 57 s each on 4 vCPUs (AMD EPYC), summing to 9.0 min.", "r²SCAN+rVV10 single point, 48 runs (16 atoms): from 13 s to 22 s (both of those: 64 k-points) on 16 vCPUs (AMD EPYC), summing to 14 min.", "r²SCAN DFPT permittivity and Born charges with their ground state (8 atoms, 72 k-points, further k-points of its own for the field's response): 33 s on 16 vCPUs (AMD EPYC).", "phonopy, phonon spectrum and thermal properties from given force constants (8 atoms): 2 s on 4 vCPUs (Intel Xeon).", "phonopy, phonon density of states from given force constants (8 atoms): 1 s on 4 vCPUs (Intel Xeon).", "phonopy, phonon dispersion from given force constants (8 atoms): 1 s on 4 vCPUs (Intel Xeon).", "Together these used 4.4 vCPU-hours."]}}